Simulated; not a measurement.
{"formula": "Fe3OF5", "space_group": "Cmmm", "property": "Bader charges", "method": {"name": "r²SCAN+U (U = 2.5 eV on Fe), with Bader's analysis of the density", "program": "our DFT code", "known_error": "In our tests on over 100 crystals, our DFT code's and VASP's mean charges of an element differed by 0.01 e in the median, and by about 0.3 e at most, in perchlorates, where our DFT code's match a calculation with all the electrons."}, "notes": ["Sites are numbered by element in the order of the structure's list, and are given only where an element's atoms differ by 0.05 e or more.", "A Bader charge is not an oxidation state: in a salt it's usually smaller, and in an alloy it also counts how the atoms share the space.", "Our own script averages the atoms' charges, and gives any maximum of the density on a bond between two like atoms of a non-metal or metalloid to those atoms.", "The remaining notes are on the crystal's structure and ground state.", "In our tests on five chlorides and bromides, the gap in r²SCAN with a U was up to 1.5 eV too narrow. We have tested no fluoride, whose gap may be several eV too narrow.", "r²SCAN+U can choose the wrong magnetic order, or give one to a crystal that really has none."], "caution": "The crystal's structure or ground state is in some doubt; see the notes after the results.", "structure": {"cell": {"a": 6.766, "b": 19.919, "c": 3.153}, "sites": [["Fe", "2a", 0, 0, 0], ["Fe", "2c", 0.5, 0, 0.5], ["Fe", "4i", 0, 0.3292, 0], ["Fe", "4j", 0, 0.152, 0.5], ["O", "4i", 0, 0.1006, 0], ["F", "4h", 0.2093, 0, 0.5], ["F", "4i", 0, 0.229, 0], ["F", "4i", 0, 0.4288, 0], ["F", "8q", 0.2094, 0.3292, 0.5]], "relaxed_in": "r²SCAN+U (U = 2.5 eV on Fe)", "starting_structure": "a calculated one from the Alexandria database"}, "values": {"mean_charges_e": {"Fe": 1.73, "O": -1.21, "F": -0.8}, "charges_of_unlike_sites_e": {"Fe1": 1.58, "Fe2": 1.61, "Fe3": 1.61, "Fe4": 2.0}, "mean_basin_volumes_Å3": {"Fe": 9.0, "O": 13.9, "F": 13.1}}, "ground_state": {"method": "r²SCAN+U", "program": "our DFT code", "energy_above_hull_meV_per_atom": 26, "magnetic_order": "antiferromagnetic"}, "notes_on_the_results": {"notes": ["The remaining notes are on the crystal's structure and ground state.", "Another structure of this formula, one from the Materials Project in space group C2/m, lies 12 meV per atom below the crystal.", "In rougher runs, whose k-points may differ, another magnetic order lies only 1.9 meV per Fe above the one that is given, and has a gap in r²SCAN+U that is about 0.5 eV narrower.", "In its magnetic order, a distortion shifts atoms by up to 0.04 Å, which is averaged out in the structure that is given."]}, "run_times": {"this_property": ["Our DFT code, r²SCAN+U single point with Bader charges (36 atoms, 120 k-points, spin-polarised): 92 s on 16 vCPUs (AMD EPYC)."]}}